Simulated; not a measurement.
{"formula": "Co3C", "space_group": "Pnma", "property": "surface energy and work function", "of": {"face": "(0 3 1)", "termination": "C, with 2 Co at 0.39 Å beneath it as cut"}, "method": {"name": "r²SCAN on a slab", "program": "dft", "known_error": "In our r²SCAN tests on four faces of Fe and Ni, work functions were 0.25 to 1.0 eV too low, and Fe's mean surface energy matched measurement; other magnets' are untested."}, "notes": ["The slab was started in the crystal's magnetic order, and no other was tried at the face.", "The surface stress is rough: in our test on one face of a metal, it went from 0.8 to 1.9 N/m with the mesh and the thickness.", "The moments are sizes, for each element's outermost atoms, however deep those lie. Each is within a sphere whose radius is about 0.4 of its atom's shortest bond, so a change in that bond at the face changes the value by that alone.", "The cut breaks 52.2 Co–Co (2.40 to 2.64 Å) and 22.0 Co–C (1.97 to 2.36 Å) bonds per nm², for the two new faces together.", "The slab is bare and stoichiometric. A learned potential (PET-OMat) chose its cut and starting positions, from which r²SCAN relaxed it. A reconstruction may have been missed, and no other thickness was tried.", "The remaining notes are on the crystal's structure and ground state.", "r²SCAN puts the magnetic metals Cr, Fe and Co too low in energy beside many of their compounds, so one that has been made can seem unstable, most of all where that element is among its competing phases.", "r²SCAN can give a metal moments that are too large, or that the real one lacks, and can choose the wrong order."], "caution": "Some of these results are doubtful; see the notes after them.", "values": {"surface_energy_J_per_m2": 1.98, "work_function_eV": 5.06, "tensile_surface_stress_averaged_over_directions_N_per_m": 2.9, "outer_atoms_move_out_from_slab_middle_A": {"C": -0.39}, "moment_within_spheres_of_topmost_atoms_μB": {"Co": 1.48}, "their_moment_within_spheres_in_the_crystal_μB": {"Co": 1.35}}, "structure": {"cell": {"a": 4.898, "b": 6.645, "c": 4.432}, "sites": [["Co", "4c", 0.0361, 0.25, 0.1594], ["Co", "8d", 0.1822, 0.0695, 0.6657], ["C", "4c", 0.3795, 0.25, 0.9444]], "relaxed_in": "r²SCAN", "starting_structure": "a calculated one from the Materials Project", "slab": {"atoms": 96, "thickness_A": 11.9, "surface_cell": {"a": 4.9, "b": 14.86, "gamma": 90.0}}}, "ground_state": {"method": "r²SCAN", "program": "dft", "energy_above_hull_meV_per_atom": 234, "magnetic_order": "ferromagnetic"}, "notes_on_the_results": {"notes": ["Relaxing moves C atoms by up to 1.1 Å, so the values are of a face that has rearranged, and may no longer end as it was cut.", "The remaining notes are on the crystal's structure and ground state.", "Learned potentials relaxed some other structures of this formula and put them higher, and DFT didn't calculate them, so one may still be lower."]}, "run_times": {"this_property": ["The learned potential PET-OMat, first guess at the structure, which DFT may not use (16 atoms): 11 s on 4 vCPUs (Intel Xeon).", "The learned potential PET-OMat, screening and relaxations of candidate slabs, 3 runs (at most 96 atoms): from 62 s (1 face) to 5.6 min (13 faces) on 16 vCPUs (AMD EPYC), summing to 8.6 min.", "r²SCAN relaxation in a fixed cell (96 atoms, 24 k-points, spin-polarised, cell with vacuum, 6 steps): 4.0 min on 16 vCPUs (Intel Xeon 6975P-C).", "r²SCAN single point (96 atoms, 48 k-points, spin-polarised, cell with vacuum): 13 s on one H100 GPU.", "r²SCAN single point, 2 runs (16 atoms, spin-polarised): 4.4 min (1,560 k-points) and 13 min (1,584 k-points) on 4 vCPUs.", "r²SCAN relaxation in a fixed cell, 3 runs (spin-polarised, cell with vacuum): from 40 s (32 atoms, 72 k-points, 5 steps) to 2.5 min (48 atoms, 54 k-points, 6 steps) on 16 vCPUs (AMD EPYC), summing to 5.1 min.", "r²SCAN single point, 4 runs (spin-polarised): from 44 s (16 atoms, 1,638 k-points) to 2.9 min (48 atoms, 117 k-points, cell with vacuum) on 16 vCPUs (AMD EPYC), summing to 7.7 min.", "Together these used 7.9 vCPU-hours and 13 s of an H100.", "These runs were for 4 cuts of its faces together."]}}